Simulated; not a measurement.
{"formula": "C14H36Cd2Cl8N6", "space_group": "P-1", "property": "refractive index and optical absorption", "method": {"name": "r²SCAN+rVV10 by independent particles, moved to HSE06's gap, without excitons, local fields, phonons or spin–orbit coupling", "program": "dft", "known_error": "In our tests on three crystals of molecules or rare-gas atoms the refractive index was 6 to 9% too high, partly because their relaxed cells are denser than the measured ones."}, "notes": ["The onsets rest on HSE06's gap, which is too narrow in such crystals, and leave out excitons, which lower a real edge and so take back much of that error, or reverse it. In our two tests, that gap lay 0.3 and 0.4 eV above the measured edge of absorption.", "Coordinates of k are in the reciprocal axes of the conventional cell.", "The remaining notes are on the crystal's structure and ground state.", "In a crystal of molecules, the gap in r²SCAN+rVV10 was typically 35 to 45% narrower than by G₀W₀ in our tests."], "structure": {"cell": {"a": 8.293, "b": 9.305, "c": 9.416, "alpha": 94.39, "beta": 102.26, "gamma": 91.18}, "sites": [["N", "2i", 0.0179, 0.306, 0.2769], ["N", "2i", 0.1513, 0.9256, 0.6538], ["N", "2i", 0.3476, 0.6784, 0.7029], ["H", "2i", 0.0158, 0.0594, 0.7778], ["H", "2i", 0.0195, 0.7032, 0.6262], ["H", "2i", 0.0613, 0.5491, 0.8818], ["H", "2i", 0.1178, 0.3774, 0.2988], ["H", "2i", 0.1019, 0.1661, 0.1244], ["H", "2i", 0.1232, 0.1263, 0.5597], ["H", "2i", 0.1586, 0.9488, 0.8778], ["H", "2i", 0.1585, 0.9741, 0.4458], ["H", "2i", 0.1588, 0.7209, 0.9214], ["H", "2i", 0.1824, 0.1402, 0.3095], ["H", "2i", 0.2179, 0.4831, 0.6945], ["H", "2i", 0.2711, 0.6963, 0.6041], ["H", "2i", 0.3479, 0.5373, 0.8664], ["H", "2i", 0.3712, 0.0457, 0.7641], ["H", "2i", 0.3764, 0.8219, 0.8932], ["H", "2i", 0.3812, 0.9445, 0.6012], ["H", "2i", 0.4479, 0.628, 0.6767], ["H", "2i", 0.4597, 0.1718, 0.1979], ["Cd", "2i", 0.341, 0.6708, 0.2855], ["C", "2i", 0.0683, 0.9523, 0.7754], ["C", "2i", 0.0706, 0.1603, 0.2305], ["C", "2i", 0.0922, 0.0108, 0.5298], ["C", "2i", 0.117, 0.6356, 0.8347], ["C", "2i", 0.2586, 0.574, 0.7752], ["C", "2i", 0.3308, 0.9431, 0.6995], ["C", "2i", 0.4065, 0.821, 0.7861], ["Cl", "2i", 0.0937, 0.6411, 0.3973], ["Cl", "2i", 0.2938, 0.8847, 0.1491], ["Cl", "2i", 0.3063, 0.4415, 0.1278], ["Cl", "2i", 0.4046, 0.3162, 0.5229]], "relaxed_in": "r²SCAN+rVV10", "starting_structure": "a measured one from the Crystallography Open Database"}, "values": {"refractive_index_at_long_wavelengths": 1.64, "electronic_permittivity": 2.68, "refractive_index_at_589_nm": 1.65, "refractive_index_at_589_nm_by_polarisation": {"at 40° from a": 1.65, "at 25° from b": 1.65, "at 43° from c": 1.66}, "birefringence_at_long_wavelengths": 0.014, "birefringence_at_589_nm": 0.016, "abbe_number": 49, "onset_of_direct_absorption_at_1_per_μm_eV": 5.12, "onset_above_band_gap_eV": 0.14, "onset_of_direct_absorption_at_10_per_μm_eV": 6.34, "direct_absorption_at_589_nm_per_μm": 0, "efficiency_of_an_ideal_solar_cell_0.5_μm_thick_by_direct_absorption_percent": 0.0}, "ground_state": {"method": "r²SCAN+rVV10", "program": "dft", "energy_above_hull_meV_per_atom": 138, "magnetic_order": "none"}, "notes_on_the_results": {"notes": ["Every transition is moved up by 1.02 eV, which makes the least direct gap 5.11 eV, as in HSE06. The band gap in HSE06 is 4.98 eV, and without phonons nothing is absorbed between the two.", "The transition across r²SCAN+rVV10's least direct gap, at a point near k = (0.06, 0.06, 0.06), is weak: its Kane energy 2|p|²/m is 0.07 eV, as a mean over polarisations. The first transition at that point whose mean Kane energy is 1 eV or more lies 1.83 eV higher.", "Some polarisation reaches 1 per μm at 5.11 eV, and each has done so by 6.16 eV. But they don't all reach it at once until 6.33 eV.", "Up to 12 eV, the mean ε₂, smoothed by 0.1 eV, has peaks of 1.5 at 6.8 eV and 2.7 at 10.1 eV."]}, "run_times": {"this_property": ["HSE06 single point with band energies (66 atoms, 8 k-points, bands at 5 k-points): 57 s on 32 vCPUs (Intel Xeon).", "r²SCAN+rVV10 single point with independent-particle optics (66 atoms, 24 k-points, 275 bands, k·p interpolation between the k-points): 1.9 min on 16 vCPUs (Intel Xeon).", "r²SCAN+rVV10 single point with independent-particle optics (66 atoms, 24 k-points, 1 k-point for the optics, 102 empty bands): 80 s on 16 vCPUs (Intel Xeon).", "Together these used 81 vCPU-minutes."]}}